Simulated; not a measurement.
{"formula": "Ba2PdH4", "space_group": "Pnma", "property": "Seebeck coefficient against doping and temperature", "of": {"carriers": "holes"}, "method": {"name": "Boltzmann equation at a constant relaxation time, on r²SCAN's bands with spin–orbit coupling", "program": "The DFT code and BoltzTraP2 26.3.1", "known_error": "In our only tests with gaps over 1 eV in r²SCAN, on three oxides and TiCoSb, whose gaps reach 2.2 eV, it fell short of all 14 measured coefficients, typically by a third. Our checks add no k-points between the lines that a note describes, so a value can occasionally be off by several times what they show, above all where many bands cross near an edge, as in a supercell."}, "notes": ["Each mass is that of one parabolic band with as many holes and the same conductivity or Seebeck coefficient.", "The values without an axis are for grains of all orientations side by side.", "While one sign of carrier conducts, the coefficient depends on how the relaxation time changes with energy, and not on its length. The second set of values has scattering in proportion to the density of states, which in doped crystals missed measurements by more, nearly always falling short, and sometimes had the wrong sign.", "Doping only moves the Fermi level in the static crystal's bands, which is crude at 10²¹ per cm³. Phonon drag and polarons are left out, and whether the crystal can be so doped or so heated isn't calculated.", "The remaining notes are on the crystal's structure and ground state.", "The gap in r²SCAN is typically 20 to 30% too narrow, by our tests."], "caution": "Some of these results are doubtful; see the notes after them.", "structure": {"cell": {"a": 8.052, "b": 5.775, "c": 10.183}, "sites": [["Ba", "4c", 0.0131, 0.25, 0.1668], ["Ba", "4c", 0.3539, 0.25, 0.9034], ["Pd", "4c", 0.259, 0.25, 0.5804], ["H", "4c", 0.1715, 0.25, 0.4196], ["H", "4c", 0.4764, 0.25, 0.6112], ["H", "8d", 0.1787, 0.5048, 0.6561]], "relaxed_in": "r²SCAN", "starting_structure": "a calculated one from the Materials Project"}, "values": {"net_doping_per_cm3": [1e+18, 1e+19, 1e+20, 1e+21], "seebeck_coefficient_microvolt_per_K": {"300 K": [643, 446, 256, 100], "600 K": [739, 541, 344, 157], "900 K": [781, 583, 385, 190]}, "seebeck_coefficient_with_scattering_by_density_of_states_microvolt_per_K": {"300 K": [553, 356, 170, 38], "600 K": [668, 470, 274, 103], "900 K": [728, 530, 333, 147]}, "seebeck_coefficient_by_axis_microvolt_per_K": {"a": {"300 K": [650, 452, 262, 104], "600 K": [739, 541, 343, 153], "900 K": [774, 576, 377, 180]}, "b": {"300 K": [624, 427, 238, 86], "600 K": [746, 548, 352, 180], "900 K": [812, 614, 417, 230]}, "c": {"300 K": [644, 446, 256, 99], "600 K": [736, 538, 341, 152], "900 K": [775, 577, 379, 183]}}, "conductivity_over_relaxation_time_1e18_per_ohm_m_s": {"300 K": [0.017, 0.17, 1.6, 12], "600 K": [0.011, 0.11, 1.1, 9.3], "900 K": [0.0084, 0.084, 0.83, 7.4]}, "conductivity_over_relaxation_time_by_axis_1e18_per_ohm_m_s": {"a": {"300 K": [0.027, 0.27, 2.6, 20], "600 K": [0.018, 0.18, 1.8, 15], "900 K": [0.014, 0.14, 1.3, 12]}, "b": {"300 K": [0.0094, 0.094, 0.87, 5.7], "600 K": [0.0058, 0.058, 0.56, 4.7], "900 K": [0.0048, 0.047, 0.47, 4.4]}, "c": {"300 K": [0.015, 0.14, 1.4, 10], "600 K": [0.0096, 0.096, 0.94, 7.9], "900 K": [0.007, 0.07, 0.69, 6.1]}}, "undoped_seebeck_coefficient_microvolt_per_K": {"900 K": -481}, "undoped_seebeck_coefficient_with_scattering_by_density_of_states_microvolt_per_K": {"900 K": -586}, "undoped_seebeck_coefficient_by_axis_microvolt_per_K": {"a": {"900 K": -408}, "b": {"900 K": -581}, "c": {"900 K": -524}}, "undoped_conductivity_over_relaxation_time_1e18_per_ohm_m_s": {"900 K": 0.00016}, "undoped_conductivity_over_relaxation_time_by_axis_1e18_per_ohm_m_s": {"a": {"900 K": 0.00023}, "b": {"900 K": 0.00011}, "c": {"900 K": 0.00014}}, "undoped_carriers_of_each_sign_per_cm3": {"900 K": 5700000000000000.0}, "fermi_level_below_the_valence_band_top_eV": {"300 K": [-0.12, -0.06, 0.0, 0.09], "600 K": [-0.32, -0.2, -0.08, 0.05], "900 K": [-0.54, -0.37, -0.19, 0.01]}, "conductivity_mass_in_electron_masses": {"300 K": [1.7, 1.7, 1.7, 2.3], "600 K": [2.5, 2.5, 2.5, 3.0], "900 K": [3.3, 3.3, 3.4, 3.8]}, "seebeck_mass_in_electron_masses": {"300 K": [3.2, 3.2, 3.3, 3.6], "600 K": [3.4, 3.4, 3.4, 3.3], "900 K": [3.1, 3.1, 3.1, 2.9]}, "highest_power_factor_over_relaxation_time_1e10_W_per_m_K2_s": {"300 K": 14, "600 K": 24, "900 K": 27}, "doping_at_that_power_factor_per_cm3": {"300 K": 4e+20, "600 K": 8e+20, "900 K": 1e+21}, "seebeck_coefficient_at_that_power_factor_microvolt_per_K": {"300 K": 153, "600 K": 178, "900 K": 190}, "gap_of_these_bands_eV": 1.85}, "ground_state": {"method": "r²SCAN", "program": "dft", "energy_above_hull_meV_per_atom": 0, "magnetic_order": "none"}, "notes_on_the_results": {"notes": ["The bands have a gap of 1.85 eV, against a gap of 1.87 eV without spin–orbit coupling.", "Within 0.3 eV of their top, the valence bands have maxima at a point near k = (0, 0.15, 0.5) (2 valleys), at the zone-boundary point k = (0, 0, 0.5) (one valley, 0.03 eV lower), at a point near k = (0, 0, 0.25) (2 valleys, 0.21 eV lower), at a point near k = (0, 0.39, 0) (2 valleys, 0.21 eV lower) and further off at other points. Here k is in the reciprocal axes of the conventional cell. Valleys with a barrier of under 15 meV between them count as one. Where two bands cross, the interpolation can make the crossing look like a valley.", "The sums count the calculated bands' states within 1.2 eV of the band edges, with BoltzTraP2's limit on the Fermi function's argument (fd._FD_XMAX) set to 60. For the second set, our script finds the mean squared velocity at each energy in bins of 0.005 meV, on up to eight randomly shifted k-meshes.", "BoltzTraP2 interpolated the bands from 459 k-points that symmetry leaves distinct, and misses further points near the edges by about 1 meV. The crystal's lattice planes lie up to 10.2 Å apart, so each k-point near a band edge was put on a line of 12 across the zone, at right angles to those planes. As a check, the sums were repeated with lines of half as many, and with a Fourier series that is smoother from one line to the next, each time with other random shifts. That changes the given tables of Seebeck coefficients and conductivities by 2% or less, with a coefficient's size taken as at least 86 μV/K and at most 500.", "The undoped values hang on the gap, and the coefficient above all on the assumption that electrons and holes have the same relaxation time. At 900 K they hold only for a perfect crystal, since a real one's defects can outnumber so few carriers. At 300 and 600 K so few carriers cross the gap that they aren't given.", "The highest power factor is sought among the dopings of 10¹⁷ to 10²¹ per cm³ that give the coefficient the carriers' own sign, and leave the Fermi level within 0.5 eV of the gap. At 900 K it is still rising at one of those limits."]}, "run_times": {"this_property": ["r²SCAN+SOC single point with band energies, 4 runs (28 atoms, 24 k-points): from 18 s (bands at 9 k-points) to 73 s (bands at 104 k-points) on 16 vCPUs, summing to 2.7 min.", "r²SCAN+SOC single point with band energies, 2 runs (28 atoms, 24 k-points, bands at 146 k-points): 4.0 to 6.0 min each on 16 vCPUs (Intel Xeon).", "BoltzTraP2, band interpolation and Boltzmann transport, 3 runs (28 atoms, 24 bands): from 27 s (459 irreducible k-points) to 42 s (337 irreducible k-points) on 4 vCPUs (Intel Xeon), summing to 1.8 min.", "BoltzTraP2, band interpolation and search for valleys (28 atoms, 24 bands, 173 irreducible k-points): 5 s on 4 vCPUs (Intel Xeon).", "Together these used 3.5 vCPU-hours."]}}